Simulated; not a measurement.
{"formula": "C9H15CoNO7P2", "space_group": "Cc", "property": "electric field gradients and quadrupole couplings", "method": {"name": "r²SCAN+rVV10", "program": "dft", "known_error": "In our tests on 74 crystals, none a known magnet or with a U, 83 quadrupole couplings lay typically 10% from the measured ones, but small ones can be far off, and in four salts with nearly degenerate d orbitals Fe's Mössbauer splittings were mostly 1.6 to 3 times too large."}, "notes": ["The gradients are for atoms at rest. Vzz is the tensor's principal value of largest size. A coupling is the size of eQVzz/h, for the isotope's tabulated quadrupole moment Q (Stone, IAEA, INDC(NDS)-0833, 2021). A site's number counts its element's sites in the structure's order.", "The gradients are those of the magnetic state, whose order, uneven filling of the orbitals or slight distortion can give a site a gradient or an asymmetry that the structure's symmetry forbids. Where it makes a site's atoms differ, the largest is given. An NQR line leaves out the hyperfine field of that order, which would split it.", "Our tests had no ²H, and no ¹⁴N in a molecule. Where water or a CH₃, NH₃ or NH₄ group turns, a measured coupling is an average, and can be far smaller.", "The remaining notes are on the crystal's structure and ground state.", "Without a U, the gap in r²SCAN+rVV10 of a compound with moments on an open d shell can be several times too narrow.", "r²SCAN+rVV10 can choose the wrong magnetic order, or give one to a crystal that really has none."], "caution": "Some of these results are doubtful; see the notes after them.", "structure": {"cell": {"a": 8.457, "b": 26.072, "c": 6.16, "beta": 113.33}, "sites": [["N", "4a", 0.004, 0.1169, -0.0002], ["H", "4a", 0.0231, 0.2296, 0.7016], ["H", "4a", 0.0563, 0.1538, 0.3329], ["H", "4a", 0.0689, 0.3208, 0.8178], ["H", "4a", 0.0629, 0.4521, 0.2747], ["H", "4a", 0.0661, 0.4441, 0.0253], ["H", "4a", 0.1031, 0.405, 0.7124], ["H", "4a", 0.1336, 0.1358, 0.7836], ["H", "4a", 0.1581, 0.0942, 0.347], ["H", "4a", 0.2469, 0.1539, 0.0842], ["H", "4a", 0.2525, 0.3563, 0.3827], ["H", "4a", 0.2563, 0.0269, 0.6839], ["H", "4a", 0.293, 0.2949, 0.7001], ["H", "4a", 0.3428, 0.204, 0.8211], ["H", "4a", 0.3518, 0.3481, 0.1832], ["H", "4a", 0.475, 0.1451, 0.622], ["Co", "4a", 0.4023, 0.4606, 0.3501], ["C", "4a", 0.0101, 0.2954, 0.9036], ["C", "4a", 0.0386, 0.1154, 0.2539], ["C", "4a", 0.1657, 0.1243, 0.966], ["C", "4a", 0.357, 0.2697, 0.6201], ["C", "4a", 0.3708, 0.3442, 0.3682], ["C", "4a", 0.3827, 0.2183, 0.6852], ["C", "4a", 0.4082, 0.2893, 0.4468], ["C", "4a", 0.4577, 0.1855, 0.5754], ["C", "4a", 0.4856, 0.2561, 0.3402], ["P", "4a", 0.2852, 0.0636, 0.0151], ["P", "4a", 0.3762, 0.4214, 0.8063], ["O", "4a", 0.1378, 0.4436, 0.1951], ["O", "4a", 0.1643, 0.0217, 0.0285], ["O", "4a", 0.2106, 0.387, 0.711], ["O", "4a", 0.3305, 0.0544, 0.7921], ["O", "4a", 0.3488, 0.4699, 0.6553], ["O", "4a", 0.4366, 0.4317, 0.066], ["O", "4a", 0.4521, 0.0686, 0.229]], "relaxed_in": "r²SCAN+rVV10", "starting_structure": "a measured one from the Crystallography Open Database"}, "values": {"sites": {"N": {"Vzz_1e21_V_per_m2": -9.56, "asymmetry": 0.1, "isotope": "14N", "quadrupole_coupling_size_MHz": 4.73, "highest_NQR_line_MHz": 3.66}, "H1": {"Vzz_1e21_V_per_m2": 2.85, "asymmetry": 0.07, "isotope": "2H", "quadrupole_coupling_size_MHz": 0.197, "highest_NQR_line_MHz": 0.151}, "H2": {"Vzz_1e21_V_per_m2": 2.63, "asymmetry": 0.07, "isotope": "2H", "quadrupole_coupling_size_MHz": 0.182, "highest_NQR_line_MHz": 0.14}, "H3": {"Vzz_1e21_V_per_m2": 2.83, "asymmetry": 0.06, "isotope": "2H", "quadrupole_coupling_size_MHz": 0.196, "highest_NQR_line_MHz": 0.15}, "H4": {"Vzz_1e21_V_per_m2": 4.01, "asymmetry": 0.13, "isotope": "2H", "quadrupole_coupling_size_MHz": 0.277, "highest_NQR_line_MHz": 0.216}, "H5": {"Vzz_1e21_V_per_m2": 3.4, "asymmetry": 0.16, "isotope": "2H", "quadrupole_coupling_size_MHz": 0.235, "highest_NQR_line_MHz": 0.186}, "H6": {"Vzz_1e21_V_per_m2": 2.05, "asymmetry": 0.13, "isotope": "2H", "quadrupole_coupling_size_MHz": 0.142, "highest_NQR_line_MHz": 0.111}, "H7": {"Vzz_1e21_V_per_m2": 2.78, "asymmetry": 0.07, "isotope": "2H", "quadrupole_coupling_size_MHz": 0.192, "highest_NQR_line_MHz": 0.148}, "H8": {"Vzz_1e21_V_per_m2": 2.66, "asymmetry": 0.09, "isotope": "2H", "quadrupole_coupling_size_MHz": 0.184, "highest_NQR_line_MHz": 0.142}, "H9": {"Vzz_1e21_V_per_m2": 2.62, "asymmetry": 0.07, "isotope": "2H", "quadrupole_coupling_size_MHz": 0.181, "highest_NQR_line_MHz": 0.139}, "H10": {"Vzz_1e21_V_per_m2": 2.7, "asymmetry": 0.07, "isotope": "2H", "quadrupole_coupling_size_MHz": 0.187, "highest_NQR_line_MHz": 0.143}, "H11": {"Vzz_1e21_V_per_m2": 2.44, "asymmetry": 0.12, "isotope": "2H", "quadrupole_coupling_size_MHz": 0.169, "highest_NQR_line_MHz": 0.132}, "H12": {"Vzz_1e21_V_per_m2": 2.83, "asymmetry": 0.06, "isotope": "2H", "quadrupole_coupling_size_MHz": 0.195, "highest_NQR_line_MHz": 0.149}, "H13": {"Vzz_1e21_V_per_m2": 2.9, "asymmetry": 0.06, "isotope": "2H", "quadrupole_coupling_size_MHz": 0.2, "highest_NQR_line_MHz": 0.153}, "H14": {"Vzz_1e21_V_per_m2": 2.72, "asymmetry": 0.05, "isotope": "2H", "quadrupole_coupling_size_MHz": 0.188, "highest_NQR_line_MHz": 0.143}, "H15": {"Vzz_1e21_V_per_m2": 2.82, "asymmetry": 0.05, "isotope": "2H", "quadrupole_coupling_size_MHz": 0.195, "highest_NQR_line_MHz": 0.149}, "Co": {"Vzz_1e21_V_per_m2": -9.99, "asymmetry": 0.37, "Vzz_axis": "at 89° to its shortest bond (to O)", "isotope": "59Co", "quadrupole_coupling_size_MHz": 101, "highest_NQR_line_MHz": 21.4}, "C1": {"Vzz_1e21_V_per_m2": 3.05, "asymmetry": 0.06}, "C2": {"Vzz_1e21_V_per_m2": 2.55, "asymmetry": 0.08}, "C3": {"Vzz_1e21_V_per_m2": 2.57, "asymmetry": 0.32}, "C4": {"Vzz_1e21_V_per_m2": 2.97, "asymmetry": 0.16}, "C5": {"Vzz_1e21_V_per_m2": 3.12, "asymmetry": 0.49}, "C6": {"Vzz_1e21_V_per_m2": 2.94, "asymmetry": 0.21}, "C7": {"Vzz_1e21_V_per_m2": 2.72, "asymmetry": 0.32}, "C8": {"Vzz_1e21_V_per_m2": 3.07, "asymmetry": 0.08}, "C9": {"Vzz_1e21_V_per_m2": 2.87, "asymmetry": 0.26}, "P1": {"Vzz_1e21_V_per_m2": 3.59, "asymmetry": 0.24}, "P2": {"Vzz_1e21_V_per_m2": 2.91, "asymmetry": 0.62}, "O1": {"Vzz_1e21_V_per_m2": -15.1, "asymmetry": 0.63, "isotope": "17O", "quadrupole_coupling_size_MHz": 9.35, "highest_NQR_line_MHz": 2.63}, "O2": {"Vzz_1e21_V_per_m2": 7.44, "asymmetry": 0.74, "isotope": "17O", "quadrupole_coupling_size_MHz": 4.61, "highest_NQR_line_MHz": 1.27}, "O3": {"Vzz_1e21_V_per_m2": 10.6, "asymmetry": 0.85, "isotope": "17O", "quadrupole_coupling_size_MHz": 6.56, "highest_NQR_line_MHz": 1.78}, "O4": {"Vzz_1e21_V_per_m2": 11.1, "asymmetry": 0.81, "isotope": "17O", "quadrupole_coupling_size_MHz": 6.86, "highest_NQR_line_MHz": 1.87}, "O5": {"Vzz_1e21_V_per_m2": 7.15, "asymmetry": 0.99, "isotope": "17O", "quadrupole_coupling_size_MHz": 4.43, "highest_NQR_line_MHz": 1.17}, "O6": {"Vzz_1e21_V_per_m2": 8.85, "asymmetry": 0.17, "isotope": "17O", "quadrupole_coupling_size_MHz": 5.48, "highest_NQR_line_MHz": 1.63}, "O7": {"Vzz_1e21_V_per_m2": 8.05, "asymmetry": 0.51, "isotope": "17O", "quadrupole_coupling_size_MHz": 4.98, "highest_NQR_line_MHz": 1.43}}}, "ground_state": {"method": "r²SCAN+rVV10", "program": "dft", "energy_above_hull_meV_per_atom": 136, "magnetic_order": "antiferromagnetic"}, "notes_on_the_results": {"notes": ["By Löwdin's projections, Co's d orbitals hold 7.26 electrons, and dxy + dx²−y² − (dxz + dyz)/2 − dz² is −0.36, with z along the axis of Vzz. These counts move charge from anions to cations, so they compare only between sites with like neighbours, and to about 0.03 electron. A positive imbalance makes Vzz more positive, but uneven p orbitals, which aren't counted, often outweigh it.", "Where the asymmetry is near 1, Vzz's sign and axis say little."]}, "run_times": {"this_property": ["r²SCAN+rVV10 single point with electric field gradients (70 atoms, 72 k-points, spin-polarised): 5.6 min on 16 vCPUs (AMD EPYC).", "r²SCAN+rVV10 single point (70 atoms, 72 k-points, spin-polarised): 6.6 min on 16 vCPUs (AMD EPYC).", "Together these used 3.3 vCPU-hours."]}}